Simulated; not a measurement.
{"formula": "CdPtCl6", "space_group": "P-31c", "property": "band gap", "method": {"name": "HSE06, without phonons or spin–orbit coupling, but for the values that name the coupling", "program": "dft", "known_error": "We have no test on such crystals, and in our tests on nine compounds of Pd, Pt or Ir without moments, none an oxide, fluoride or chloride, HSE06 missed the measured gap by 0.3 eV on average, either way."}, "notes": ["If this gap lies between the filled and the empty d levels of Pt, excitations within that shell can absorb light far below it.", "HSE06's band edges were sought on its k-mesh, at points where the ground state's bands lie at or near their edges, and where its own levels pointed to a narrower gap. So a place that symmetry doesn't fix is usually taken from those bands, and is only rough.", "The change that spin–orbit coupling makes to the gap is from HSE06 made self-consistent with it.", "Coordinates of k are in the reciprocal axes of the conventional cell."], "structure": {"cell": {"a": 6.354, "c": 11.331}, "sites": [["Cd", "2a", 0, 0, 0.25], ["Pt", "2c", "1/3", "2/3", 0.25], ["Cl", "12i", 0.0357, 0.3687, 0.1295]], "relaxed_in": "r²SCAN+rVV10", "starting_structure": "a guess, made by putting other elements into another crystal's structure, and relaxing or resizing it with learned potentials"}, "values": {"band_gap_eV": 3.38, "gap_type": "direct", "valence_top_at": "near k = (0.49, −0.23, 0.43)", "conduction_bottom_at": "near k = (0.49, −0.23, 0.43)", "least_direct_gap_eV": 3.38, "band_gap_with_spin_orbit_eV": 3.39, "least_direct_gap_with_spin_orbit_eV": 3.39}, "ground_state": {"method": "r²SCAN+rVV10", "program": "dft", "energy_above_hull_meV_per_atom": 0, "band_gap_eV": 2.3, "band_gap_with_spin_orbit_eV": 2.3, "magnetic_order": "none"}, "run_times": {"this_property": ["HSE06 single point with band energies, 2 runs (16 atoms): 23 s (32 k-points, bands at 3 k-points) and 30 s (12 k-points, bands at 4 k-points) on 16 vCPUs.", "HSE06+SOC single point with band energies (16 atoms, 12 k-points, bands at 4 k-points): 2.5 min on 32 vCPUs (Intel Xeon).", "Together these used 94 vCPU-minutes."]}}